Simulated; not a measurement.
{"formula": "Cs2CrF6", "space_group": "Fm-3m", "property": "lattice thermal conductivity", "of": {"temperature_K": 300}, "method": {"name": "the phonons' Boltzmann equation with three-phonon, four-phonon and isotope scattering but none by spins, and wave-like tunnelling between branches, on forces from r²SCAN+U", "program": "The DFT code, phono3py 4.13 and FourPhonon 1.3, with our own scripts for the force constants", "known_error": "Our test against measurement left out runs that failed such a check."}, "notes": ["The crystal is taken as perfectly ordered, and any mixing of its elements on one kind of site, as in a solid solution, would usually lower the conductivity, and greatly if their masses differ widely.", "Wavevectors q are in the reciprocal axes of the conventional cell.", "The remaining notes are on the crystal's structure and ground state.", "In our tests on five chlorides and bromides, the gap in r²SCAN with a U was up to 1.5 eV too narrow. We have tested no fluoride, whose gap may be several eV too narrow.", "r²SCAN+U can choose the wrong magnetic order, or give one to a crystal that really has none."], "caution": "Some of these results are doubtful; see the notes after them.", "structure": {"cell": {"a": 8.959}, "sites": [["Cs", "8c", 0.25, 0.25, 0.25], ["Cr", "4a", 0, 0, 0], ["F", "24e", 0.2044, 0, 0]], "relaxed_in": "r²SCAN+U (U = 1 eV on Cr)", "starting_structure": "a calculated one from the Materials Project"}, "values": {"conductivity_W_per_m_K": null}, "ground_state": {"method": "r²SCAN+U", "program": "dft", "energy_above_hull_meV_per_atom": 0, "magnetic_order": "ferromagnetic", "kind_of_order_is_decided_in_this_method": false}, "notes_on_the_results": {"notes": ["Those differ slightly, which adds to the error of any difference between the runs, and can by itself fail a check.", "The conductivity isn't settled, since the fitted force constants miss the cubic forces by 35.0%, where the limit is 25%. That is a failure of the fit, which in a magnet or a metal can come of the electrons changing their state as the atoms move.", "Its phonons' widths are on average 8.3% of their frequencies, where we trust this perturbation theory only up to 8%. Without four-phonon scattering, whose calculated rates are unsure once they are so high, the mean width would be 3.1%. The solution itself came to 0.96 W/(m K), as a mean over directions. That and the figures below may be far off, and count as no values. In our tests, crystals that were too anharmonic mostly came out at 0.4 to 0.9 times their measured conductivities, but CuI at 4 times. The force constants were fitted to the forces in 56 randomly displaced supercells, with Born charges found by perturbation theory with PBEsol+U, on the crystal as relaxed in that, with a U of 2.8 eV on Cr.", "The forces are those of the ferromagnetic state that was calculated, at 0 K. Its spins or orbitals then have less symmetry than the crystal, so the fit averages the force constants over their domains, and misses the harmonic forces by 9.0%. Heat that the spins carry is left out, and so is their scattering of phonons. That scattering would lower the lattice's part, above all where the spins are disordered. In our test at 300 K, MnF₂, MnO and MnTe, and NiO and Fe₂O₃ with a U, came out at 0.7 to 1.4 times their measured conductivities, but Cr₂O₃ at 3.4 times.", "The heat capacity is 1.80 MJ/(m³ K). In displacements as large as classical thermal motion's, the cubic forces are 24% of the harmonic ones. The strongest bonds set that figure, which says little of a loosely held atom. Over all the modes, most of which carry little heat, the phonons' widths are on average 8.3% of their frequencies, and would be 3.1% without four-phonon scattering. Four-phonon collisions make 14% of the scattering of those that carry the heat.", "Half of the heat is carried by phonons below 33 cm⁻¹, and nine tenths below 65, in a spectrum that reaches 641 and whose widest gap runs from 406 to 576. Half is carried by free paths of over 7.8 nm, in modes that hold 2.2% of the heat capacity. Half is carried by phonons that are faster than 1.5 km/s, and half by those that live longer than 4.4 ps. These medians follow whichever modes still carry the heat, so more scattering can raise them.", "By frequency, 28% of the heat is carried below 20 cm⁻¹, and from there, in steps of 10 cm⁻¹, the shares are 18, 12, 19, 10, 6 and 2%, with 5% above 80. By branch, counted from the lowest at each wavevector, the first 6 carry 28, 25, 30, 2, 4 and 6%, and the other 21 together 5%.", "These are the 8 modes with the largest shares of the heat on this mesh of 1,331 wavevectors, each with its number of equivalent wavevectors, its frequency, speed and lifetime, and their joint share: branch 3 at q = (1/11, 1/11, 1/11), ×8, 15 cm⁻¹, 2.5 km/s, 32 ps, 6.7%; branch 3 at q = (2/11, 0, 0), ×6, 15 cm⁻¹, 2.3 km/s, 27 ps, 3.2%; branch 3 at q = (3/11, 1/11, 1/11), ×24, 27 cm⁻¹, 2.5 km/s, 6.1 ps, 2.5%; branch 1 at q = (5/11, 3/11, 1/11), ×48, 20 cm⁻¹, 1.6 km/s, 7.5 ps, 2.4%; branch 1 at q = (3/11, 1/11, 1/11), ×24, 11 cm⁻¹, 1.4 km/s, 15 ps, 2.3%; branch 3 at q = (5/11, 3/11, 1/11), ×48, 48 cm⁻¹, 2.1 km/s, 4.4 ps, 2.3%; branch 3 at q = (2/11, 2/11, 0), ×12, 24 cm⁻¹, 2.5 km/s, 9.1 ps, 2.0%; branch 1 at q = (4/11, 2/11, 0), ×24, 15 cm⁻¹, 1.6 km/s, 11 ps, 1.8%. The modes nearest Γ also stand for the longer waves that the mesh misses, so their shares, and those of the lowest frequencies, depend on the mesh.", "It would be 19% higher without four-phonon scattering, the same with one isotope of each element, and 2% lower by relaxation times, which treat every collision as resisting the flow. Tunnelling between modes gives 20% of it, or 0.19 W/(m K), which is left out of the shares of the heat above. Our own correction for the longest sound waves, which phono3py's mesh samples poorly, gives 5% of the conductivity. In grains of 100 nm, whose walls scatter every phonon, it is 0.86 W/(m K), or 90% as much. That includes 0.19 W/(m K) of tunnelling, which was calculated again with the walls' scattering added to the modes' widths. Of the heat in those grains, tunnelling aside, half is carried below 36 cm⁻¹ and nine tenths below 66, and the lowest three branches carry 81%. Tunnelling isn't calculated again for the mean values without four-phonon scattering and with one isotope of each element, but is held at 0.19 W/(m K).", "By the fitted force constants, the lowest optical mode at Γ is 64 cm⁻¹, with 100% of its kinetic energy on Cs; and the lowest mode of the waves that double the cell, at L, is 32 cm⁻¹, moving the atoms mostly across the wavevector, with 61% of its kinetic energy on Cs, 26% on F and 13% on Cr. Under 40 cm⁻¹ the fit can be off by tens of cm⁻¹, and can hide a weak instability. A mode can be low because its atoms are heavy, so these shares needn't show which atom is held most loosely.", "At 300 K its phonons are strongly damped. Heat then also shifts their frequencies, which is left out, and can change the value by a third or more.", "A separate calculation of its harmonic spectrum, by frozen waves, found no imaginary mode at its own wavevectors.", "The remaining notes are on the crystal's structure and ground state.", "The magnetic order is undecided, since the lowest states are too close to rank with confidence."]}, "run_times": {"this_property": ["Drawing of randomly displaced supercells: 1 s on 4 vCPUs (Intel Xeon).", "r²SCAN+U single point, 57 runs (spin-polarised): from 28 s (27 atoms, 12 k-points) to 3.8 min (45 atoms, 12 k-points) on 16 vCPUs, summing to 76 min.", "r²SCAN+U single point, 3 runs (45 atoms, spin-polarised): from 12 min (9 k-points) to 34 min (12 k-points) on 16 vCPUs (AMD EPYC), summing to 58 min.", "PBEsol+U single point, 4 runs (9 atoms, spin-polarised): from 5 s (3×3×3 k-mesh, light settings) to 8 s (4×4×4 k-mesh) on 4 vCPUs (AMD EPYC), summing to 27 s.", "PBEsol+U search for the lowest filling of the orbitals, 2 runs (9 atoms, 16 k-points, spin-polarised, light settings): 4 to 11 s each on 4 vCPUs (AMD EPYC).", "PBEsol+U relaxation (9 atoms, 4×4×4 k-mesh, spin-polarised, 6 steps): 16 s on 4 vCPUs (AMD EPYC).", "PBEsol+U relaxation (9 atoms, 6×6×6 k-mesh, spin-polarised, 2 steps): 8 s on 16 vCPUs (AMD EPYC).", "PBEsol+U single point with band energies, 2 runs (9 atoms, 6×6×6 k-mesh, spin-polarised): 16 s (bands at 24 k-points) and 21 s (bands at 60 k-points) on 4 vCPUs (AMD EPYC).", "PBEsol+U DFPT permittivity and Born charges with their ground state (9 atoms, 5×5×5 k-mesh, further k-points of its own for the field's response, spin-polarised): 20 s on 16 vCPUs (AMD EPYC).", "phono3py and FourPhonon, phonon Boltzmann transport with three-phonon scattering and randomly sampled four-phonon processes, after a fit of force constants to given forces (9 atoms, 1,331 three-phonon q-points): 89 s on 16 vCPUs (AMD EPYC).", "Together these used 36 vCPU-hours."]}}